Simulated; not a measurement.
{"formula": "Co2Ni", "space_group": "Immm", "property": "band gap", "method": {"name": "HSE06, without phonons or spin–orbit coupling", "program": "dft", "known_error": "In our tests HSE06 closed several narrow gaps, of up to 0.3 eV, and an optical one of 0.75 eV. A zero can also be false where the real crystal has a lower symmetry."}, "notes": ["The remaining notes are on the crystal's structure and ground state.", "r²SCAN puts the magnetic metals Cr, Fe and Co too low in energy beside many of their compounds, so one that has been made can seem unstable, most of all where that element is among its competing phases.", "r²SCAN can give a metal moments that are too large, or that the real one lacks, and can choose the wrong order."], "structure": {"cell": {"a": 2.42, "b": 3.581, "c": 7.364}, "sites": [["Co", "4i", 0, 0, 0.3335], ["Ni", "2a", 0, 0, 0]], "relaxed_in": "r²SCAN", "starting_structure": "a calculated one from the Alexandria database"}, "values": {"band_gap_eV": 0.0}, "ground_state": {"method": "r²SCAN", "program": "dft", "energy_above_hull_meV_per_atom": 40, "band_gap_eV": 0.0, "magnetic_order": "ferromagnetic"}, "notes_on_the_results": {"notes": ["Neither spin has a gap at the Fermi level in HSE06.", "The remaining notes are on the crystal's structure and ground state.", "Another structure of this formula, one from Alexandria in space group Cmcm, lies 25 meV per atom below the crystal."]}, "run_times": {"this_property": ["HSE06 single point with band energies (3 atoms, 576 k-points, bands at 11 k-points, spin-polarised): 31 s on 16 vCPUs (AMD EPYC).", "HSE06 single point (3 atoms, 576 k-points, spin-polarised): 20 s on 16 vCPUs (AMD EPYC).", "Together these used 14 vCPU-minutes."]}}